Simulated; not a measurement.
{"formula": "Ba(BF4)2", "space_group": "C2/m", "property": "point defect", "of": {"defect": "B vacancy"}, "method": {"name": "r²SCAN supercell at one k-point, searched from several starting structures in PBEsol, corrected for its size, and set against HSE06's band edges", "program": "VASP 6.6.1, with our DFT code for the band edges and the permittivity, and pydefect 0.10.1 for the correction", "known_error": "This sort of defect wasn't checked systematically, but donors' levels deeper than 0.1 eV were 0.4 eV from measured ones on average, and anion vacancies' 0.6 eV; formation energies were 0.5 eV off for Schottky and Frenkel pairs, nearly all in halides, and a like calculation of neutral oxygen vacancies was 0.8 eV off."}, "notes": ["Charges from +1 to −3 were calculated, in a supercell of 55 atoms whose images lie 9.5 Å apart. There, at one mean-value k-point, away from Γ, VASP relaxed 34 defect structures with PBEsol, and then, with r²SCAN, the best at each charge that the defect held. A relaxation stops, often at its first step in the second functional, once it is predicted to gain under 4 meV more in the first or 8 meV in the second, and that gain is counted. One that runs out of steps may have up to 50 meV left. The size correction (after Kumagai and Oba) uses a static permittivity of 5.1 to 7.6 by axis.", "The remaining notes are on the crystal's structure and ground state.", "The gap of a halide in r²SCAN is typically 25 to 35% too narrow, by our tests."], "caution": "Some of these results are doubtful; see the notes after them.", "structure": {"cell": {"a": 12.531, "b": 5.024, "c": 4.746, "beta": 111.95}, "sites": [["Ba", "2a", 0, 0, 0], ["B", "4i", 0.3481, 0, 0.2873], ["F", "4i", 0.2293, 0, 0.1421], ["F", "4i", 0.4004, 0, 0.0686], ["F", "8j", 0.1153, 0.2711, 0.5345]], "relaxed_in": "r²SCAN", "starting_structure": "a measured one from the Crystallography Open Database"}, "values": {"host_band_gap_eV": 10.63, "stable_charges": [1, 0, -1, -2, -3], "transition_levels": [{"charges": "+1/0", "above_valence_band_eV": 2.55, "below_conduction_band_eV": 8.08}, {"charges": "0/-1", "above_valence_band_eV": 3.24, "below_conduction_band_eV": 7.39}, {"charges": "-1/-2", "above_valence_band_eV": 4.27, "below_conduction_band_eV": 6.35}, {"charges": "-2/-3", "above_valence_band_eV": 5.86, "below_conduction_band_eV": 4.77}], "formation_energy_with_fermi_level_at_valence_band_top_eV": {"+1": 1.58, "0": 4.13, "-1": 7.37, "-2": 11.64, "-3": 17.5}, "formation_energy_with_fermi_level_in_mid_gap_eV": 1.01, "growth_for_these_energies": {"favours_the_defect": "most", "chemical_potentials_from_elements_at_0_K_eV": {"B": -9.68}, "in_equilibrium_with": ["F₂ gas at 1000 K and 1 bar", "solid Ba(BF₄)F from our own calculations"]}, "opposite_growth": {"chemical_potentials_from_elements_at_0_K_eV": {"B": 0.0}, "in_equilibrium_with": ["elemental B"], "adds_to_formation_energy_eV": 9.68}, "unpaired_electrons": {"+1": 0, "0": 1, "-1": 0, "-2": 1, "-3": 0}, "capture_of_a_carrier": {"charge_before": -3, "captures": "hole", "zero_phonon_line_eV": 5.86, "relaxation_energy_eV": 1.93, "mean_phonon_energy_meV": 30, "huang_rhys_factor": 64.9, "classical_barrier_to_nonradiative_capture_eV": 2.0, "emission_peak_if_radiative_eV": 3.93, "emission_width_at_300_K_eV": 0.78}}, "ground_state": {"method": "r²SCAN", "program": "our DFT code", "energy_above_hull_meV_per_atom": 0, "magnetic_order": "none"}, "notes_on_the_results": {"notes": ["Aligned by the mean electrostatic potential, HSE06's valence-band top lies 1.16 eV below r²SCAN's, and its conduction-band bottom 0.30 eV above r²SCAN's, whose gap is 9.16 eV with the supercell's settings. Unless it is said below, a deep level stays put while those edges move, so its depth changes by that edge's shift.", "At a charge of −3, one F atom nearby moves 1.0 Å away from the site, and then has 2 Ba at 2.38 to 2.45 Å and 3 F at 2.58 to 2.85 Å, while 5 other F atoms move 0.5 to 0.8 Å away from the site. At a charge of −2, with one unpaired electron and 98% of the atoms' spin on two F, its 4 nearest F (at first 1.39 to 1.42 Å away) move by up to 0.7 Å outwards. At a charge of −1, one F atom nearby moves 2.1 Å, into the empty site, and then has 2 F at 1.70 Å. At a charge of 0, with one unpaired electron and 98% of the atoms' spin on two F, one F atom nearby moves 1.2 Å, and then has 1 F at 1.42 Å, while 2 other F atoms move 0.7 to 0.9 Å. At a charge of +1, one F atom nearby moves 1.5 Å, and then has 1 F at 1.42 Å, while 3 other F atoms move 0.8 to 1.4 Å, and 4 atoms have between them formed 2 F–F bonds of 1.43 Å.", "At a charge of −3 the defect can capture a hole from the valence-band top, which frees 5.86 eV. The atoms then move, by 4.7 amu^½ Å in mass-weighted distance, and give 1.93 eV to phonons, so the emission peaks at 3.93 eV. Of that relaxation, 0.94 eV is the correction for the cell's size, mostly for the ions' polarisation beyond it. The motion and its forces are only those within the cell. By the forces that set off that motion, the phonons' mean energy is 30 meV, and so the Huang–Rhys factor is 65. That makes the band 0.56 eV wide at half its height in the cold, and 0.78 eV at 300 K. The two states' parabolas cross 2.0 eV up, which is the classical barrier to capture without light. Any error in HSE06's gap passes into these energies. Stiff modes rule the phonons' mean energy, so the Huang–Rhys factor is a lower bound. The hole is taken from its band's edge, though by this method it first traps itself in this crystal, by 2.27 eV, which would lower the zero-phonon line by as much. In our tests in GaN, this method's emission peaks were 0.15 to 0.9 eV too low.", "At a charge of −1 and −3 at least one starting structure didn't settle, or rearranged the whole cell, and is left out. At a charge of −1 or above, the vacancy's holes can bond the anions around it in many ways. So further starting structures brought those anions together, or moved one towards the empty site. The most promising new structures, if any, were also relaxed in r²SCAN, and count where it finds them clearly lower. A still lower one isn't ruled out.", "F₂ is taken as no richer than at 1000 K and 1 bar, and all else is at 0 K. With the Fermi level less than 4.81 eV below the conduction-band bottom its energy is below zero, so it would form until it had pushed the Fermi level back.", "The size correction reaches 3.5 eV, so the energy at a charge of −3 is less sure. Only the nearest neighbours are listed, so longer bonds may be left out. HSE06 often makes so wide a gap too narrow, by a few tenths of an eV or, in the widest, by over 2 eV, so levels may lie further from one edge or both than is given, and one just inside the true gap may be missed. The edges' error also passes into the formation energies of charged states, and of those with a shallow or localised carrier."]}, "run_times": {"this_property": ["Our DFT code, r²SCAN single point (11 atoms, 64 k-points): 7 s on 4 vCPUs (AMD EPYC).", "Our DFT code, HSE06 single point with band energies (11 atoms, 32 k-points, bands at 1 k-point): 20 s on 16 vCPUs (AMD EPYC).", "Our DFT code, r²SCAN single point with band energies (11 atoms, 147 k-points, bands at 4 k-points): 12 s on 4 vCPUs (AMD EPYC).", "Our DFT code, r²SCAN DFPT Γ-point phonons, permittivity and Born charges with their ground state (11 atoms, 64 k-points, further k-points of its own for the field's response): 14 s on 16 vCPUs (AMD EPYC).", "pydefect, finite-size charge corrections, 39 runs: 2 to 3 s each on 4 vCPUs, summing to 94 s.", "Its runs, timed or not, include those on the perfect crystal, and any on an element, but not those behind its hull of competing phases."]}}